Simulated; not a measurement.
{"film": "amorphous In–Zn oxide (In:Zn = 5:1)", "defect": "one H in an oxygen vacancy", "series": "Single H atoms in oxygen vacancies in amorphous In–Zn oxide (In:Zn = 5:1), from site to site", "method": "Plane-wave PAW DFT in our DFT code, at the one k-point (¼, ¼, ¼) and at the film's own fixed lattice. r²SCAN found the structures, with the middle of a smooth cutoff at 330 eV in the searches and then at 540 eV. HSE06, DD-PBE0 and HISS are single points at those structures, at 510 eV. DD-PBE0 has 1/ε∞ = 0.244 of exact exchange, by the film's calculated ε∞, and HISS is a double range-separated hybrid. An even number of electrons was relaxed without spin, and then tested for a lower magnetic state in r²SCAN, but in the hybrids only at saddles with a narrow gap. \"HSE06, relaxed\" is no single point, but has each structure converged again in HSE06. At each charge DFT relaxed starting structures about the site, and for a full shell that stayed there a learned potential proposed more. The lowest form at the site was taken, which needn't be the lowest in the cell. Where hops were searched, it then settled, step by step, into any lower minimum that it reaches with its electrons kept, either over less than 0.2 eV or, if that minimum is no hop away, by a way no higher than its lowest hop. Values are for the settled form unless they say otherwise. Only forms with the H on metal were searched, and a hydroxyl beside trapped electrons may lie lower. Further electrons count as the defect's if a metal within 4.2 Å of the H has a good share of them, so their trap may be a new bond beside it. Some starts at −1 moved metals or an O by 1 to 3 Å to make room for one, and how fast such a form arises is unknown. The learned potential followed up only the first round of those starts, and only where that gave a new or lower form. A formation energy has the Fermi level at the conduction edge, counts O from ½O₂ and H from ½H₂ at rest, and has Kumagai and Oba's correction for a charge's images. A level (q/q′) is the Fermi level at which those charges tie. Levels are counted from the same method's conduction edge in the perfect cell, with its atoms at rest, so a negative one is in the gap and a positive one in the band. That edge is at Γ, from a 2×2×2 mesh. Electrons that spread over more than a quarter of the atoms are the band's, and give no value. Atoms' shares and charges, lengths and harmonic wavenumbers are r²SCAN's. A free energy adds the ideal gas and three modes for each atom that comes or goes, and no other change in the film's vibrations or edges. To see whether the glass itself had relaxed, each full shell's form was undone, with any missing O put back in the best of up to 25 holes. A form one hop away wasn't, and may include such a gain. It's the end of one of the lowest few hops, and others may end lower. In, Ga and Zn count as bonded to O within 2.65, 2.35 and 2.5 Å, and to H within 2.45, 2.2 and 2.25. A bond to O is broken or made if it passes that by 0.15 Å on both sides. Coordinates are in Å from the O, the vacant site, the H or the middle of two H.", "film's_making": "The film is modelled by 7 cubic, periodic and stoichiometric cells of 174 atoms, with no surface and no hydrogen of their own. A learned potential cooled each from a melt, at 30 K/ps from 1,900 to 700 K, at no pressure. Most compositions were cooled more slowly, but those like this one then tend to crystallise. 1 more of this film's cells was dropped for beginning to crystallise. r²SCAN relaxed the cells to zero pressure, though a cube keeps a shear stress of about 1 GPa, and aged them: it put a vacancy (neutral, and +2) or a proton at each O, or a hydride beside each metal atom, relaxed, undid that and relaxed again, and kept any form that was over 0.04 eV lower with no O–O or metal–metal bond. A wider search can still find lower ones. A sputtered or ALD film isn't made so, and its structure may differ.", "known_errors": "At 34 sites r²SCAN's search was repeated with twice the effort and another seed. Of their 60 forms, 49 kept their energy within 0.05 eV. Seven came out lower, by up to 0.4 eV (about 30% of r²SCAN's gap), and four higher, by up to 0.75. Forms in five compositions were relaxed again in cells eight times as large, in r²SCAN at the lower cutoff and with no new search. Some bare vacancies then gave their electrons to the band, and fell by 0.4 to 1.5 eV (30% of r²SCAN's gap or more), so the small cell can hold forms that a film wouldn't. They were all three neutral ones whose filled level lay within 0.3 eV of the conduction edge, three of 13 from there to 0.7, and seven of nine at +1 within 0.6, but none of 13 deeper forms. With electrons kept at the defect, 39 levels moved by 0.05 eV (root mean square; 4% of that gap), and 81 formation energies by 0.06, but 20 others, in which more than five atoms move over 0.5 Å, by 0.18 (15%). At the same structures, 16 r²SCAN levels differed in VASP by 0.04 eV, and 40 formation energies by 0.07 (root mean squares; 3 and 5% of the gap). From each method's conduction edge, 29 levels lay on average 0.57 eV higher in r²SCAN than in the RPA with G₀W₀'s edge, and 0.40 higher in HSE06 (19 and 14% of G₀W₀'s gap). DD-PBE0's and HISS's differed from the RPA's by 2 and 5% of it (root mean squares), though their gaps are 17% wider. Those tests were made before starts that rearrange the film were added at −1. With about twice the starts, that form's energy then stayed within 0.05 eV at 11 of 16 sites, fell at two, by up to 0.7 eV (about half of r²SCAN's gap), and rose at three, by up to 0.5. In cells eight times as large, 20 forms with two electrons trapped beside one H were relaxed again too. Five of the nine whose filled level lay over r²SCAN's conduction edge or within 0.3 eV of it gave them to the band, but none of 11 deeper ones. With their electrons kept, their levels moved by 0.05 eV (root mean square; 3% of r²SCAN's gap). ", "lab_check": "We found no measured thermodynamic level or formation energy of this defect in an amorphous film, so those and their trends with composition are unchecked. In crystalline ZnO, r²SCAN makes H on an O site a shallow donor, as is observed. Five of hydrogen's harmonic wavenumbers in crystalline ZnO and In₂O₃ were 5.3% from measured ones in r²SCAN (root mean square, with the stretches' anharmonicity taken out), which just misses our bar of 5%. This defect's two were 8% low and 5% high. HSE06's gap of amorphous InGaZnO₄ is 21% under measured ones, and DD-PBE0's and HISS's are 8 to 9% over.", "cell": {"atoms": "In60 Zn12 O102", "side_Å": 13.24, "film's_density_g/cm³": 6.63}, "site": "cell 6, site 133 (In3Zn), an O that was chosen at random, apart from its cell's others", "that_O_in_the_perfect_film": {"its_metals_(and_how_many_O_each_has)": "Zn at 2.02 Å (5 O), In at 2.11 Å (5 O), In at 2.18 Å (6 O), In at 2.19 Å (6 O)", "Bader_charge_e": -1.27, "electron's_potential_energy_over_the_mean_at_O_eV": -0.12, "atoms_within_3.5_Å_xyz": "O 0.00 0.00 0.00; Zn 0.02 1.43 1.42; In -1.84 -0.95 0.44; In 1.33 -1.37 1.06; In 0.89 1.08 -1.68; O 0.44 2.70 -0.21; O -1.83 0.58 1.99; O 2.77 -0.44 -0.22; O -1.50 -2.12 -1.35; O 1.54 0.01 2.53; O -0.92 -2.03 1.99; O 1.28 -0.72 -2.75; O -1.11 0.81 -2.89"}, "cell's_gap_eV": {"r²SCAN": 1.03, "HSE06": 2.03, "DD-PBE0": 2.66, "HISS": 2.93, "HSE06, relaxed": 2.12}, "calculated_static_permittivity_in_the_correction": 15.4, "charges": [{"charge": "+1", "starting_structures": "28", "hydrogen_is": "H on metal", "hydrogen": [{"nearest_O_Å": 2.434, "its_metals": "Zn at 1.89 Å (4 O), In at 1.94 Å (5 O), In at 2.06 Å (6 O), In at 2.26 Å (5 O)", "Bader_charge_e": -0.5}], "from_the_chosen_site_Å": 0.47, "film's_change": {"furthest_move": "O by 1.30 Å", "move_over_0.5_Å": "5 O and 2 Zn", "bonds_broken": "4 In–O and 2 Zn–O", "bonds_made": "5 In–O and 1 Zn–O"}, "atoms_within_3.5_Å_xyz": "H 0.00 0.00 0.00; Zn -0.12 1.48 1.18; In -1.82 -0.66 -0.19; In 1.11 -1.49 0.89; In 0.95 1.01 -1.79; O -1.20 0.47 -2.07; O 2.33 -0.45 -0.63; O 1.30 0.11 2.14; O -1.97 0.68 1.56; O -1.09 -1.90 1.48; O 0.20 2.60 -0.50; O -1.65 -2.23 -1.64; O 1.14 -0.66 -3.11; Zn -1.58 -0.78 3.00", "H's_wavenumbers_cm⁻¹": [1308, 1062, 845], "formation_energy_eV": {"r²SCAN": 2.42, "HSE06": 2.4, "DD-PBE0": 2.68, "HISS": 3.0, "HSE06, relaxed": 2.44}, "of_which_the_images'_correction_in_r²SCAN_eV": 0.08, "to_add_for_a_free_energy_eV": {"note": "Those two gases can't be in equilibrium together. In H₂, water sets a far lower potential for O, which wasn't calculated."}}, {"charge": "0", "starting_structures": "10, of which 5 gave electrons to the conduction band", "hydrogen_is": "H on metal", "hydrogen": [{"nearest_O_Å": 2.673, "its_metals": "In at 1.87 Å (4 O), In at 1.98 Å (4 O)", "Bader_charge_e": -0.46}], "trapped_electrons": {"of_the_highest_filled_level": "In with 4 O has 18% (and gains 0.32 e), In with 4 O has 13% (and gains 0.25 e)", "closest_of_those_metals": "In–In at 3.32 Å, against 3.70 in the perfect film"}, "from_the_chosen_site_Å": 0.64, "film's_change": {"furthest_move": "O by 2.55 Å", "move_over_0.5_Å": "11 O and 3 In", "bonds_broken": "9 In–O and 1 Zn–O", "bonds_made": "9 In–O and 1 Zn–O"}, "trapped_electrons'_Kohn–Sham_level_eV": {"r²SCAN": -0.11, "HSE06": -0.6, "DD-PBE0": -1.2, "HISS": -1.17, "HSE06, relaxed": -0.62}, "formation_energy_eV": {"r²SCAN": 5.62, "HSE06": 5.48, "DD-PBE0": 5.49, "HISS": 5.95, "HSE06, relaxed": 5.46}}, {"charge": "−1", "starting_structures": "114, of which 80 gave electrons to the conduction band and 2 trapped their charge elsewhere in the film", "hydrogen_is": "H on metal", "hydrogen": [{"nearest_O_Å": 2.648, "its_metals": "In at 1.91 Å (4 O), In at 1.94 Å (4 O)", "Bader_charge_e": -0.47}], "trapped_electrons": {"of_the_highest_filled_level": "In with 4 O has 20% (and gains 0.66 e), In with 5 O has 14% (and gains 0.43 e)", "closest_of_those_metals": "In–In at 2.84 Å, against 3.13 in the perfect film"}, "from_the_chosen_site_Å": 0.47, "film's_change": {"furthest_move": "O by 1.37 Å", "move_over_0.5_Å": "3 O and 2 In", "bonds_broken": "2 In–O", "bonds_made": "1 In–O"}, "atoms_within_3.5_Å_xyz": "H 0.00 0.00 0.00; In -1.77 -0.63 0.35; In 1.50 -0.90 0.85; Zn 0.14 1.94 1.68; O -1.41 -1.64 -1.53; O -1.66 0.98 1.83; O 1.50 0.53 2.28; O 2.86 0.06 -0.40; O -1.32 -1.86 1.96; O 0.94 -2.91 0.39; In 0.91 1.89 -2.26; O 1.32 -0.14 -2.93", "H's_wavenumbers_cm⁻¹": [1348, 893, 683], "trapped_electrons'_Kohn–Sham_level_eV": {"r²SCAN": 0.24, "HSE06": -0.19, "DD-PBE0": -0.79, "HISS": -0.62, "HSE06, relaxed": -0.35}, "formation_energy_eV": {"r²SCAN": 5.16, "HSE06": 4.83, "DD-PBE0": 4.56, "HISS": 4.86, "HSE06, relaxed": 4.76}, "of_which_the_images'_correction_in_r²SCAN_eV": 0.06, "to_add_for_a_free_energy_eV": {"for its H, against 0.05 bar of H₂": {"100 °C": 0.3}, "note": "Those two gases can't be in equilibrium together. In H₂, water sets a far lower potential for O, which wasn't calculated."}}], "level_(+1/−1)_from_the_conduction_edge_eV": {"r²SCAN": 1.37, "HSE06": 1.21, "DD-PBE0": 0.94, "HISS": 0.93, "HSE06, relaxed": 1.16}, "stable_charge_at_the_conduction_edge,_before_any_hop": {"r²SCAN": "+1", "HSE06": "+1", "DD-PBE0": "+1", "HISS": "+1", "HSE06, relaxed": "+1"}, "those_methods_agree_on_it": true, "formation_energy_of_this_site's_vacancy_with_no_H,_before_any_settling_elsewhere,_by_charge_eV": {"+2": {"r²SCAN": 2.88, "HSE06": 2.99, "DD-PBE0": 3.56, "HISS": 4.13, "HSE06, relaxed": 3.04}, "0": {"r²SCAN": 3.61, "HSE06": 3.46, "DD-PBE0": 3.49, "HISS": 4.09, "HSE06, relaxed": 3.44}}, "energy_of_filling_it_from_H₂,_for_each_H,_with_electrons_at_the_conduction_edge_eV": {"from charge 0 to +1": {"r²SCAN": -1.19, "HSE06": -1.06, "DD-PBE0": -0.81, "HISS": -1.09, "HSE06, relaxed": -1.0}, "from charge +2 to +1": {"r²SCAN": -0.45, "HSE06": -0.59, "DD-PBE0": -0.88, "HISS": -1.13, "HSE06, relaxed": -0.6}}, "notes": ["At charge +1, the film doesn't go back once the defect is undone, but in r²SCAN stays 0.06 eV over where it began.", "At charge 0, in r²SCAN and HSE06, the highest filled level lies over the conduction edge or within 0.6 eV of it, so in a larger cell the band may take its electrons.", "At charge −1, in r²SCAN and HSE06, the highest filled level lies over the conduction edge or within 0.3 eV of it, so in a larger cell the band may take its electrons.", "At charge −1, a start whose charge was trapped further off, and so doesn't count as this defect's, lay 0.5 eV lower in the search."], "note_on_the_runs": "A run of rough relaxations has up to four, with the time of all and the steps of the longest.", "run_times": ["rough r²SCAN relaxations of a search, in our DFT code, 12 runs (174 atoms): 41 to 250 s each on 8 vCPUs (AMD EPYC).", "relaxations with a learned potential, and not DFT, 2 runs (174 atoms): 6 to 8 s each on one shared H100.", "rough r²SCAN relaxations of a search, in our DFT code, 66 runs (174 atoms): 104 to 2,941 s each on 4 vCPUs (AMD EPYC, AMD EPYC 9755, Intel Xeon).", "r²SCAN relaxation and single point, in our DFT code, 6 runs (174 atoms): 185 to 479 s each on 8 vCPUs (AMD EPYC, AMD EPYC 9755, Intel Xeon).", "single points in HSE06, DD-PBE0, HISS, with the search for lower states, in our DFT code, 5 runs (174 atoms): 47 to 148 s each on one H100.", "HSE06 relaxation and single point, in our DFT code, 5 runs (174 atoms): 23 to 62 s each on one H100.", "r²SCAN force constants by finite differences, in our DFT code, 3 runs (174 atoms): 306 to 334 s each on 8 vCPUs (AMD EPYC 9755, Intel Xeon).", "the molecule O₂ in each method, in our DFT code (2 atoms): 76 s on one H200.", "the molecule H₂ in each method, in our DFT code (2 atoms): 63 s on one H200.", "single points in r²SCAN, HSE06, DD-PBE0, HISS, with the search for lower states, in our DFT code (174 atoms): 137 s on one H100.", "single points in HSE06, with the search for lower states, in our DFT code (174 atoms): 40 s on one H100."]}